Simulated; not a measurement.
{"formula": "SrAg2O4", "space_group": "I4_1/a", "property": "electric field gradients and quadrupole couplings", "method": {"name": "r²SCAN", "program": "dft", "known_error": "In our tests on 74 crystals, 83 quadrupole couplings of various elements lay typically 10% from the measured ones, and within 25% four times in five, though small ones can be far off."}, "notes": ["The gradients are for atoms at rest. Vzz is the tensor's principal value of largest size. A coupling is the size of eQVzz/h, for the isotope's tabulated quadrupole moment Q (Stone, IAEA, INDC(NDS)-0833, 2021).", "The remaining notes are on the crystal's structure and ground state.", "In our tests on oxides and fluorides of Cu or Ag that is beyond divalent, the gap in r²SCAN was typically 45 to 65% narrower than HSE06's, which may itself be too wide."], "values": {"sites": {"Ag": {"Vzz_1e21_V_per_m2": 3.26, "asymmetry": 0.5}, "Sr": {"Vzz_1e21_V_per_m2": 0.28, "asymmetry": 0.0, "isotope": "87Sr", "quadrupole_coupling_size_MHz": 2.06, "highest_NQR_line_MHz": 0.343}, "O": {"Vzz_1e21_V_per_m2": -13.6, "asymmetry": 0.69, "Vzz_axis": "at 89° to its shortest bond (to Ag)", "isotope": "17O", "quadrupole_coupling_size_MHz": 8.42, "highest_NQR_line_MHz": 2.35}}}, "structure": {"origin_choice": 2, "cell": {"a": 6.143, "c": 10.2}, "sites": [["Ag", "8c", 0, 0, 0], ["Sr", "4b", 0, 0.25, 0.625], ["O", "16f", 0.1436, 0.0315, 0.8248]], "relaxed_in": "r²SCAN", "starting_structure": "a calculated one from the Open Quantum Materials Database"}, "ground_state": {"method": "r²SCAN", "program": "dft", "energy_above_hull_meV_per_atom": 0, "magnetic_order": "none"}, "notes_on_the_results": {"notes": ["By Löwdin's projections, O's p orbital along the axis of Vzz holds 1.86 electrons, and the two across it 1.54 each on average. These counts move charge from anions to cations, so they compare only between sites with like neighbours, and to about 0.03 electron. In our tests such counts followed large changes of a gradient, but not always those of about 10%."]}, "run_times": {"this_property": ["r²SCAN single point with electric field gradients (14 atoms, 200 k-points): 12 s on 4 vCPUs (AMD EPYC).", "r²SCAN single point (14 atoms, 200 k-points): 15 s on 4 vCPUs (AMD EPYC).", "Together these used 1.8 vCPU-minutes."]}}